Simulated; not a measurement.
{"formula": "FeTeS", "space_group": "Pmn2_1", "property": "band gap", "method": {"name": "HSE06, without phonons or spin–orbit coupling, but for the values that name the coupling", "program": "dft", "known_error": "In our tests on eight compounds of Cr, Fe, Co or Ni without moments, HSE06's gap was always wider than the measured one, by 0.5 to 2.3 eV, about as much as it lay above plain r²SCAN's."}, "notes": ["If this gap lies between the filled and the empty d levels of Fe, HSE06 may overstate it, since in pyrite it sets such levels over 1 eV farther apart than GW does (Zhang and Jiang, 2021, Front. Chem. 9, 747972).", "HSE06's band edges were sought on its k-mesh, at points where the ground state's bands lie at or near their edges, and where its own levels pointed to a narrower gap. So a place that symmetry doesn't fix is usually taken from those bands, and is only rough.", "The change that spin–orbit coupling makes to the gap is from HSE06 made self-consistent with it.", "Coordinates of k are in the reciprocal axes of the conventional cell."], "structure": {"cell": {"a": 3.657, "b": 4.843, "c": 5.852}, "sites": [["Fe", "2a", 0, 0.2242, 0], ["Te", "2a", 0, 0.4643, 0.3736], ["S", "2a", 0, 0.0376, 0.6354]], "relaxed_in": "r²SCAN", "starting_structure": "a calculated one from the Open Quantum Materials Database"}, "values": {"band_gap_eV": 1.3, "gap_type": "indirect", "valence_top_at": "near k = (0, 0.33, 0)", "conduction_bottom_at": "near k = (0.08, 0.5, 0)", "least_direct_gap_eV": 1.45, "least_direct_gap_at": "near k = (0, 0.42, 0)", "band_gap_with_spin_orbit_eV": 1.27, "least_direct_gap_with_spin_orbit_eV": 1.38}, "ground_state": {"method": "r²SCAN", "program": "dft", "energy_above_hull_meV_per_atom": 171, "band_gap_eV": 0.74, "band_gap_with_spin_orbit_eV": 0.72, "magnetic_order": "none"}, "notes_on_the_results": {"notes": ["At their nearest, the two edges' k-points lie 0.26 Å⁻¹ apart."]}, "run_times": {"this_property": ["HSE06 single point with band energies, 2 runs (6 atoms): 11 s (54 k-points, bands at 4 k-points) and 19 s (180 k-points, bands at 11 k-points) on 16 vCPUs (AMD EPYC).", "HSE06+SOC single point with band energies (6 atoms, 54 k-points, bands at 4 k-points): 60 s on 16 vCPUs (AMD EPYC).", "Together these used 24 vCPU-minutes."]}}